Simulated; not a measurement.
{"formula": "NaNd2OsO6", "space_group": "P2_1/c", "property": "refractive index and optical absorption", "method": {"name": "r²SCAN by independent particles, moved to HSE06's gap, without excitons, local fields, phonons or spin–orbit coupling", "program": "our DFT code", "known_error": "We have no test on magnets or with 4f electrons held in the core, and in our tests on 54 other crystals with direct gaps over 1.2 eV, it missed the refractive index measured below the gap by 3% on average."}, "notes": ["In a magnet one shift for all transitions is crude, and those within an ion's own shell, which colour many such crystals, are missing. If p, d or f levels of Os form a band edge, spin–orbit coupling mixes them, which can brighten a weak or forbidden transition, though not one that parity forbids, and can shrink the spread between polarisations. The 4f electrons of Nd are held in the core, so every transition from or to them is missing, and the real crystal can absorb light below these onsets.", "Spin–orbit coupling, which is left out, may change the gap and this spectrum.", "Spin–orbit coupling, which is left out, may lower the onsets.", "The onsets share the error of HSE06's gap. In our one test on a magnet of a 4d or 5d metal HSE06's gap was about 2 eV wider than the measured one, and in 44 magnetic insulators of 3d metals it missed by 0.7 eV on average.", "Coordinates of k are in the reciprocal axes of the conventional cell.", "The remaining notes are on the crystal's structure and ground state.", "Nd is calculated as trivalent, with its 4f electrons held in the core, so their moment and levels are left out. Its PAW file is pslibrary's, regenerated with an added f projector that was set by agreement with VASP.", "With spin–orbit coupling a gap in r²SCAN is usually too narrow, so it needn't be nearer the real one than the gap without.", "The ground state's values with spin–orbit coupling are our DFT code's without it, plus the changes that VASP finds in r²SCAN, since our DFT code can't add it with our PAW files that hold 4f electrons in the core.", "The magnetic orders were compared without spin–orbit coupling, which is strong on Os, and can change which is lowest.", "r²SCAN can choose the wrong magnetic order, or give one to a crystal that really has none."], "caution": "The crystal's structure or ground state is in some doubt; see the notes after the results.", "structure": {"cell": {"a": 5.52, "b": 5.935, "c": 9.6, "beta": 124.08}, "sites": [["Na", "2a", 0, 0, 0], ["Nd", "4e", 0.2259, 0.0716, 0.7471], ["Os", "2d", 0.5, 0, 0.5], ["O", "4e", 0.1564, 0.1742, 0.4486], ["O", "4e", 0.2678, 0.7189, 0.433], ["O", "4e", 0.3864, 0.0481, 0.2684]], "relaxed_in": "r²SCAN", "starting_structure": "a measured one from the Crystallography Open Database"}, "values": {"refractive_index_at_long_wavelengths": 2.13, "electronic_permittivity": 4.55, "refractive_index_at_589_nm": 2.22, "refractive_index_at_589_nm_by_polarisation": {"at 6° from c": 2.19, "nearly perpendicular to the bc plane": 2.23, "along b": 2.24}, "birefringence_at_long_wavelengths": 0.051, "birefringence_at_589_nm": 0.052, "abbe_number": 13, "onset_of_direct_absorption_at_1_per_μm_eV": 2.79, "onset_above_band_gap_eV": 0.12, "onset_of_direct_absorption_at_10_per_μm_eV": 3.07, "direct_absorption_at_589_nm_per_μm": 0, "efficiency_of_an_ideal_solar_cell_0.5_μm_thick_by_direct_absorption_percent": 5.8}, "ground_state": {"method": "r²SCAN", "program": "our DFT code", "energy_above_hull_meV_per_atom": 0, "magnetic_order_without_4f_moments": "antiferromagnetic"}, "notes_on_the_results": {"notes": ["Every transition is moved up by 1.26 eV, which makes the least direct gap 2.76 eV, as in HSE06. The band gap in HSE06 is 2.68 eV, and without phonons nothing is absorbed between the two.", "The transition across r²SCAN's least direct gap, at the zone-boundary point k = (0, 0, 0.5), is weak: its Kane energy 2|p|²/m is 0.03 eV, as a mean over polarisations. No transition at that point up to 3.0 eV higher has a mean Kane energy of 1 eV.", "Some polarisation reaches 1 per μm at 2.77 eV, and at 2.86 eV all of them do, a spread of 0.09 eV. The first polarisation lies at 21° from c and the last perpendicular to the bc plane, 69° apart.", "Up to 10 eV, the mean ε₂, smoothed, has peaks of 1.7 at 3.1 eV, 5.0 at 5.2 eV and 7.6 at 9.3 eV.", "Sunlight (AM1.5G) offers 4.2 mA/cm² above the band gap of 2.68 eV, of which a film 500 nm thick on a mirror, with no reflection at its front, absorbs 2.7 by direct transitions. With only the radiative loss of a perfect absorber with that gap, a film's efficiency would be 5.8%.", "The remaining notes are on the crystal's structure and ground state.", "The ground state's band edges weren't searched for again with spin–orbit coupling, so its gap with that may be too wide.", "Without a U, the gap in r²SCAN of a compound with moments on an open d shell can be several times too narrow."]}, "run_times": {"this_property": ["Our DFT code, HSE06 single point with band energies (20 atoms, 36 k-points, bands at 7 k-points, spin-polarised): 8.6 min on 16 vCPUs (AMD EPYC).", "Our DFT code, r²SCAN single point with independent-particle optics, 2 runs (20 atoms, 160 k-points, spin-polarised): 57 s (1 k-point for the optics, 59 empty bands) and 19 min (88 empty bands) on 16 vCPUs (AMD EPYC).", "Together these used 7.6 vCPU-hours."]}}